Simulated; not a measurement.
{"formula": "Sr3Te2S", "space_group": "I4/mmm", "property": "point defect", "of": {"defect": "N on S's site"}, "method": {"name": "HSE06 supercell at one k-point, with the atoms held where r²SCAN+rVV10 left them after a search in PBEsol, and corrected for its size", "program": "VASP 6.6.1, with our DFT code for the band gap and the permittivities, and pydefect 0.10.1 for the correction"}, "notes": ["Charges from +3 to −1 were calculated, in a supercell of 54 atoms whose images lie 13.7 Å apart. There, at one mean-value k-point, away from Γ, VASP relaxed 21 defect structures with PBEsol, and then, with r²SCAN+rVV10, the best at each charge that the defect held. A relaxation stops, often at its first step in the second functional, once it is predicted to gain under 4 meV more in the first or 8 meV in the second, and that gain is counted. One that runs out of steps may have up to 50 meV left. The size correction (after Kumagai and Oba) uses a static permittivity of 10.3 to 15.3 by axis.", "The remaining notes are on the crystal's structure and ground state.", "The gap in r²SCAN+rVV10 is typically 20 to 30% too narrow, by our tests.", "With spin–orbit coupling a gap in r²SCAN+rVV10 is usually too narrow, so it needn't be nearer the real one than the gap without."], "caution": "Some of these results are doubtful; see the notes after them.", "values": {"host_band_gap_eV": 2.5, "stable_charges": null, "transition_levels": [{"charges": "+3/+2", "above_valence_band_eV": 0.06, "below_conduction_band_eV": 2.44}, {"charges": "+2/0", "above_valence_band_eV": null, "below_conduction_band_eV": null}, {"charges": "0/-1", "above_valence_band_eV": 1.11, "below_conduction_band_eV": 1.4}]}, "structure": {"cell": {"a": 4.589, "c": 19.305}, "sites": [["Sr", "2a", 0, 0, 0], ["Sr", "4e", 0, 0, 0.3433], ["Te", "4e", 0, 0, 0.168], ["S", "2b", 0, 0, 0.5]], "relaxed_in": "r²SCAN+rVV10", "starting_structure": "a calculated one from the Alexandria database"}, "ground_state": {"method": "r²SCAN+rVV10", "program": "our DFT code", "energy_above_hull_meV_per_atom": 64, "magnetic_order": "none"}, "notes_on_the_results": {"notes": ["VASP then ran HSE06 on five of the defect's structures and on the perfect cell, with the atoms held. Those are the states that were stable in r²SCAN or might become so, and the hybrid hasn't tested any other charge. The valence-band top is the perfect cell's highest level, moved by r²SCAN's step from its k-point to the true top, and the gap of 2.5 eV is HSE06's by our DFT code. These values leave out spin–orbit coupling, which narrows the ground state's gap by 0.26 eV.", "The study in r²SCAN has these doubts. The closed shell at a charge of +1 came out unstable beside a stable open one, from whose structure it wasn't started. So a lower form or spin of it may have been missed, and its energy and levels aren't settled. The hybrid ran only on its structures, so a level beside a charge of +1 isn't settled here either.", "As the Fermi level rises through the gap, the defect's charge seems to go from +3 to +2, then 0, then −1. (+3/+2) lies 0.06 eV above the valence-band top and 2.44 eV below the conduction-band bottom. (+2/0) isn't settled, and came out 0.79 eV above the valence-band top and 1.71 eV below the conduction-band bottom. It takes more than one electron at once (negative U), and there the charge +1 lies 0.36 eV higher. (0/−1) lies 1.11 eV above the valence-band top and 1.40 eV below the conduction-band bottom.", "Counting from the valence-band top, the study from r²SCAN+rVV10's energies, in the same gap, has (+3/+2) at 0.04 eV; (+2/0) at 0.60 eV; (0/−1) at 0.99 eV. Not all of that study's levels are settled.", "At a charge of −1, it has 4 Sr at 2.48 to 2.54 Å, where S had 6 Sr at 3.03 to 3.24 Å (of which 2 Sr are now 3.95 Å away), and lies 0.6 Å off the site. At a charge of 0, with one unpaired electron and 94% of the atoms' spin on one N, it has 4 Sr at 2.59 to 2.72 Å, where S had 6 Sr at 3.03 to 3.24 Å (of which 2 Sr are now 4.15 to 4.18 Å away), and lies 0.7 Å off the site. At a charge of +2, with one unpaired electron and 77% of the atoms' spin on one N, it has 1 S at 1.68 Å and 2 Sr at 2.55 Å, where S had 6 Sr at 3.03 to 3.24 Å (of which 4 Sr are now 4.37 to 6.06 Å away), and lies 2.9 Å off the site. At a charge of +3, with two unpaired electrons and 68% of the atoms' spin on one N, it has 1 S at 1.60 Å and 2 Sr at 2.84 Å, where S had 6 Sr at 3.03 to 3.24 Å (of which 4 Sr are now 4.67 to 6.37 Å away), and lies 3.3 Å off the site.", "At a charge of +3, HSE06 leaves a force of 1.0 eV/Å, net of any in the perfect cell, on an atom, so that state might gain up to some tenths of an eV by relaxing.", "That near the valence-band top, and at so high a charge, (+3/+2) may not lie in the gap at all, given the error of the correction for the cell's size.", "Each charge's spin was chosen at a k-point that splits degenerate levels, and in PBEsol unless another came close there, so a higher one may be the true one. At a charge of +2 and +3 it has moved so far that it is really an interstitial beside a vacancy. Only the nearest neighbours are listed, so longer bonds may be left out.", "HSE06 often makes so wide a gap too narrow, by a few tenths of an eV or, in the widest, by over 2 eV, so levels may lie further from one edge or both than is given, and one just inside the true gap may be missed."], "on_the_method": {"known_error": "Only two deep acceptors' levels were checked, which were 0.06 and 0.13 eV deeper than measured."}}, "run_times": {"this_property": ["Our DFT code, r²SCAN single point, 2 runs (6 atoms): 5 s (75 k-points) and 7 s (243 k-points) on 4 vCPUs (AMD EPYC).", "Our DFT code, r²SCAN single point with band energies, 4 runs (6 atoms): from 5 s (75 k-points, bands at 6 k-points) to 10 s (75 k-points, bands at 50 k-points) on 4 vCPUs, summing to 30 s.", "Our DFT code, HSE06 single point with band energies (6 atoms, 75 k-points, bands at 3 k-points): 66 s on 16 vCPUs (Intel Xeon).", "Our DFT code, r²SCAN DFPT Γ-point phonons, permittivity and Born charges with their ground state (6 atoms, 72 k-points, further k-points of its own for the field's response): 26 s on 16 vCPUs (Intel Xeon).", "pydefect, finite-size charge corrections, 25 runs: 1 to 3 s each on 4 vCPUs, summing to 57 s.", "Its runs, timed or not, include those on the perfect crystal, and the semilocal search for the defect's structures."]}}